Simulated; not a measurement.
{"formula": "TiTe2", "space_group": "R-3m", "property": "band gap", "method": {"name": "HSE06, without phonons or spin–orbit coupling, but for the values that name the coupling", "program": "dft", "known_error": "In our tests HSE06 closed several narrow gaps, of up to 0.3 eV, and an optical one of 0.75 eV. A zero can also be false where the real crystal has a lower symmetry."}, "notes": ["The calculation keeps the crystal's symmetry, so it could miss a gap that needs orbitals or charges to order, or atoms to pair."], "caution": "The crystal's structure or ground state is in some doubt; see the notes after the results.", "values": {"band_gap_eV": 0.0, "band_gap_with_spin_orbit_eV": 0.0}, "measured": ["Measured on TiTe2 (P-3m1): band gap 0 eV (metallic, no gap)."], "structure": {"cell": {"a": 3.765, "c": 22.284}, "sites": [["Ti", "3a", 0, 0, 0], ["Te", "6c", 0, 0, 0.4101]], "relaxed_in": "r²SCAN+rVV10", "starting_structure": "a guess, made by putting other elements into another crystal's structure, and relaxing or resizing it with learned potentials"}, "ground_state": {"method": "r²SCAN+rVV10", "program": "dft", "energy_above_hull_meV_per_atom": 39, "band_gap_eV": 0.0, "band_gap_with_spin_orbit_eV": 0.0, "magnetic_order": "none"}, "notes_on_the_results": {"notes": ["When HSE06 is made self-consistent with spin–orbit coupling, there is still no gap.", "The remaining notes are on the crystal's structure and ground state.", "The crystal's relaxation moved far from the starting structure.", "The crystal lies 39 meV per atom above another structure of this formula, in space group P-3m1."]}, "run_times": {"this_property": ["HSE06 single point with band energies (3 atoms, 196 k-points, bands at 2 k-points): 27 s on 16 vCPUs (AMD EPYC).", "HSE06 single point (3 atoms, 196 k-points): 13 s on 16 vCPUs (AMD EPYC).", "r²SCAN+SOC single point with band energies (3 atoms, 432 k-points, with a search for the band edges over many further k-points): 6 s on 16 vCPUs (AMD EPYC).", "HSE06+SOC single point with band energies (3 atoms, 196 k-points, bands at 1 k-point): 86 s on 16 vCPUs (AMD EPYC).", "r²SCAN single point, 2 runs (3 atoms): 4 s (100 k-points) and 12 s (2,700 k-points) on 4 vCPUs (AMD EPYC).", "r²SCAN single point with band energies (3 atoms, 578 k-points, bands at 267 k-points): 10 s on 4 vCPUs (AMD EPYC).", "Together these used 37 vCPU-minutes."]}}